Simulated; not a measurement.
{"formula": "Al4SbAs3", "space_group": "P-43m", "property": "vacancy", "of": {"defect": "As vacancy", "charge": 0}, "method": {"name": "r²SCAN+rVV10 supercell, relaxed in a fixed cell", "program": "dft", "known_error": "In 25 pure metals the vacancy's energy was 0.3 eV from the measured one on average and up to 1.1 eV off, and five vacancies other than O's in compounds with a gap were 0.2 to 1.1 eV too low; no alloy or metallic compound was checked, and of magnetic compounds only two oxides, whose O vacancies were 0.3 and 0.9 eV too high."}, "notes": ["It is in a supercell of 64 atoms that repeats every 11.6 Å.", "In the compound the chemical potential of As is at most its element's, and wherever it is lower, the vacancy costs less by as much.", "Only the neutral defect was calculated, though in a crystal with a gap a charged one may cost less.", "The values leave out spin–orbit coupling.", "The remaining notes are on the crystal's structure and ground state.", "Without spin–orbit coupling, a narrow gap in r²SCAN+rVV10 of a compound of Sb, Te, Hg or Tl can be too wide as well as too narrow.", "With spin–orbit coupling a gap in r²SCAN+rVV10 is usually too narrow, so it needn't be nearer the real one than the gap without."], "structure": {"cell": {"a": 5.79}, "sites": [["Al", "4e", 0.2591, 0.2591, 0.2591], ["Sb", "1a", 0, 0, 0], ["As", "3c", 0, 0.5, 0.5]], "relaxed_in": "r²SCAN+rVV10", "starting_structure": "an ordered model of a disordered alloy, made by putting other elements into a structure from the Materials Project or the Crystallography Open Database and relaxing it with the learned potential PET-OMat"}, "values": {"formation_energy_with_its_atom_put_in_its_element_eV": 4.06, "the_same_with_no_atom_moved_eV": 4.67, "element_as": "grey As (space group R-3m)", "change_of_net_moment_muB": 0.9}, "ground_state": {"method": "r²SCAN+rVV10", "program": "dft", "energy_above_hull_meV_per_atom": 30, "magnetic_order": "none"}, "notes_on_the_results": {"notes": ["Relaxing moves the nearest atoms: 4 Al by 0.25 Å inwards on average. The distances that shorten by 0.4 Å or more, to under 3.6 Å, are 2 Al–Al from 3.94 to 3.09 Å.", "The crystal's gap in r²SCAN+rVV10 is 1.06 eV, and the vacancy leaves 1.0 empty states in it, about 0.5 eV above the valence band (from −0.1 to 0.7 eV in this cell). Its filled levels lie in the valence band or near it, so any electrons that it frees lie that low, which doesn't rule out a deep donor.", "A learned potential (PET-OMat) gave DFT its first guess, and found no other low minimum by pushing the atoms around this vacancy. From the undistorted crystal, DFT reached the same energy."]}, "run_times": {"this_property": ["The learned potential PET-OMat, relaxations of a supercell with a vacancy (63 atoms, 1 defect position): 38 s on 16 vCPUs (AMD EPYC).", "r²SCAN+rVV10 relaxation in a fixed cell, 5 runs (4 k-points): from 18 s (64 atoms, 5 steps) to 57 s (63 atoms, spin-polarised, 4 steps) on 16 vCPUs, summing to 2.5 min.", "r²SCAN+rVV10 single point, 6 runs (63 atoms, spin-polarised): from 23 s (4 k-points) to 65 s (3×3×3 k-mesh) on 16 vCPUs (AMD EPYC), summing to 3.3 min.", "r²SCAN+rVV10 single point (8 atoms, 6×6×6 k-mesh): 8 s on 4 vCPUs (AMD EPYC).", "Together these used 1.7 vCPU-hours.", "Its runs, timed or not, include those on the perfect crystal, but not any shared ones behind its element's energy."]}}